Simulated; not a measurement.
{"formula": "KTl2VO4", "space_group": "Pmn2_1", "property": "spin–orbit splittings at the band edges", "method": {"name": "r²SCAN with spin–orbit coupling", "program": "dft", "known_error": "In our tests on 11 semiconductors with no atom heavier than tellurium, r²SCAN's split-off energies were typically 5% under the measured ones (in Carrier and Wei, arXiv:cond-mat/0403409), while its gaps are usually too narrow, and its spin splittings have had only one test against measurement (Sakano et al., arXiv:1205.3005)."}, "notes": ["The bands, and so the gap, were made self-consistent with spin–orbit coupling, with no atom moved.", "Coordinates of k are in the reciprocal axes of the conventional cell.", "The remaining notes are on the crystal's structure and ground state.", "In our tests on thirteen oxides of pentavalent V, the gap in r²SCAN was from 13% narrower than the measured one to 30% wider, and more often wider."], "values": {"r²SCAN_gap_without_the_coupling_eV": 2.24, "r²SCAN_gap_with_the_coupling_eV": 2.15, "valence_top_at": "Γ", "conduction_bottom_at": "near k = (0, 0.5, 0.24)", "valence_spin_splitting_meV": 0, "valence_spin_splitting_coefficient_α_eV_Å": "under 0.05", "conduction_spin_splitting_meV": 0}, "structure": {"cell": {"a": 7.695, "b": 7.503, "c": 5.608}, "sites": [["K", "2a", 0, 0.1313, 0], ["Tl", "4b", 0.2493, 0.3388, 0.489], ["V", "2a", 0, 0.8828, 0.5013], ["O", "2a", 0, 0.1142, 0.4891], ["O", "2a", 0, 0.8182, 0.7982], ["O", "4b", 0.1805, 0.8058, 0.3615]], "relaxed_in": "r²SCAN+rVV10", "starting_structure": "a calculated one from the Alexandria database"}, "ground_state": {"method": "r²SCAN+rVV10", "program": "dft", "energy_above_hull_meV_per_atom": 33, "magnetic_order": "none"}, "notes_on_the_results": {"notes": ["Without the coupling, neither edge is a threefold level that lies clear of the other bands, so no split-off energy is given.", "Spins at the valence edge: the band's two branches lie within 1 meV of each other. Near Γ they have no splitting that is linear in k, or one with a coefficient under 0.05 eV Å. The fit gives about 0.036, which is too small to be resolved here.", "Spins at the conduction edge: the band's two branches lie within 1 meV of each other. The edge is a valley away from the k-points at which time reversal makes them meet, so it has no linear coefficient. Of such points the band comes nearest to the edge at the zone-boundary point k = (0, 0.5, 0), 156 meV higher, near which its branches part by 2αk, with α of 0.16 eV Å along [1 0 0] and next to nothing across it."]}, "run_times": {"this_property": ["r²SCAN single point, 2 runs (16 atoms): 17 s (36 k-points) and 45 s (120 k-points) on 4 vCPUs (Intel Xeon).", "r²SCAN single point with band energies (16 atoms, 36 k-points, bands at 55 k-points): 14 s on 16 vCPUs (Intel Xeon).", "r²SCAN single point with band energies (16 atoms, 36 k-points, bands at 12 k-points): 17 s on 4 vCPUs (Intel Xeon).", "r²SCAN+SOC single point with band energies (16 atoms, 36 k-points, with a search for the band edges over many further k-points): 83 s on 16 vCPUs (Intel Xeon).", "Together these used 31 vCPU-minutes."]}}